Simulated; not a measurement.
{"formula": "Sr3Ni2Sn3", "space_group": "C2/m", "property": "relaxed structure and formation energy", "method": {"name": "r²SCAN", "program": "dft", "known_error": "On alloys and other crystals with few anions or none in our tests, it missed measured formation enthalpies by 0.05 eV per atom and volumes by 1.5% on average. Its competing phases and elements may have used any of our builds. Put on one zero, their energies agreed within 0.13 meV per atom in nine of ten, but about one magnetic run in fifty ended in another state."}, "notes": ["A learned potential took the relaxation's first steps, and DFT finished it. No distortion of lower symmetry was looked for, except any that an order of spins or orbitals brings, so the crystal may be unstable against one.", "The values with spin–orbit coupling rest on a further run, with no atom moved. All the others leave it out.", "The hull is built from a list of measured and predicted phases of these elements, in the same method. Most of those were relaxed by a learned potential and then loosely by DFT, which in a few left the potential's cell as it was.", "In our tests the cohesive energies of 22 transition metals missed by 0.4 eV per atom on average, and a compound carries its elements' errors in proportion.", "The states at the Fermi level are averaged over about 0.1 eV.", "A label such as Sr1 counts that element's sites, in the structure's order.", "The formation energy is relative to fcc Sr (ferromagnetic in r²SCAN, unlike the real metal; the moments lower that metal by about 8 meV per Sr atom), ferromagnetic fcc Ni and grey Sn.", "Our list of phases has no other structure of this formula, so none was compared.", "r²SCAN puts grey tin, the reference for Sn, about 0.1 eV per atom too far below white tin, the metal (against the real difference in Mehl et al., arXiv:2010.07168). So a metal's formation energy can be about 0.1 eV too high for each Sn atom, as our fit to measured intermetallics also finds, with a wide scatter. That changes its energy above the hull only where elemental Sn is a competing phase."], "structure": {"cell": {"a": 18.066, "b": 4.349, "c": 5.654, "beta": 101.7}, "sites": [["Sr", "2a", 0, 0, 0], ["Sr", "4i", 0.1581, 0, 0.5647], ["Ni", "4i", 0.222, 0, 0.0762], ["Sn", "2d", 0, 0.5, 0.5], ["Sn", "4i", 0.3478, 0, 0.941]], "relaxed_in": "r²SCAN", "before_relaxation": {"source": "a calculated one from the Alexandria database", "space_group": "C2/m", "cell": {"a": 17.785, "b": 4.461, "c": 5.614, "beta": 100.41}, "sites": [["Sr", "2a", 0, 0, 0], ["Sr", "4i", 0.1578, 0, 0.5668], ["Ni", "4i", 0.2204, 0, 0.078], ["Sn", "2d", 0, 0.5, 0.5], ["Sn", "4i", 0.3504, 0, 0.9373]]}}, "values": {"formation_energy_eV_per_atom": -0.514, "energy_above_hull_meV_per_atom": 82, "cohesive_energy_eV_per_atom": 3.57, "band_gap_eV": 0.0, "states_at_fermi_level_per_eV_per_atom": 0.55, "unenhanced_sommerfeld_coefficient_mJ_per_K2_per_mol_of_atoms": 1.29, "density_g_per_cm3": 5.62, "volume_Å3_per_atom": 27.18, "magnetic_order": "none", "formation_energy_with_spin_orbit_eV_per_atom": -0.516, "band_gap_with_spin_orbit_eV": 0.0, "states_at_fermi_level_with_spin_orbit_per_eV_per_atom": 0.56, "dimensions_of_bonding": 3, "is_polar": false, "nearest_neighbours_Å": {"Ni–Sn": 2.51, "Sr–Ni": 2.89, "Sr–Sn": 3.47}, "neighbours": {"Sr1": "8 Sn (4 at 3.47 and 4 at 3.57 Å), 4 Sr (2 at 3.83 and 2 at 4.13 Å) and 2 Ni at 3.95 Å", "Sr2": "4 Ni (1 at 2.89, 1 at 3.20 and 2 at 3.43 Å), 7 Sn at 3.55 to 3.65 Å and 4 Sr (1 at 3.83, 1 at 4.13 and 2 at 4.16 Å)", "Ni": "3 Sn (2 at 2.51 and 1 at 2.54 Å), 2 Ni at 2.62 Å and 4 Sr (1 at 2.89, 1 at 3.20 and 2 at 3.43 Å)", "Sn1": "8 Sr (4 at 3.55 and 4 at 3.57 Å)", "Sn2": "3 Ni (2 at 2.51 and 1 at 2.54 Å) and 7 Sr at 3.47 to 3.65 Å"}, "shortest_distances_of_other_pairs_Å": {"Sn–Sn": 3.75}, "lowest_mixture_of_other_formulas": [{"formula": "SrSn", "space_group": "Cmcm", "share_of_atoms": 0.75, "formation_energy_eV_per_atom": -0.795, "structure_is_from": "the Materials Project"}, {"formula": "Ni", "share_of_atoms": 0.25}], "energy_above_that_mixture_meV_per_atom": 82}, "notes_on_the_results": {"notes": ["The relaxed crystal is itself among the listed phases, one from Alexandria.", "No lower state came from starting with parallel or opposed spins."]}, "run_times": {"relaxation_and_ground_state": ["The learned potential PET-OMat, first guess at the structure, which DFT may not use (8 atoms): 9 s on 4 vCPUs (AMD EPYC).", "r²SCAN single point, 8 runs (8 atoms): from 14 s (160 k-points, light settings) to 34 s (160 k-points, spin-polarised, light settings) on 4 vCPUs (AMD EPYC), summing to 2.9 min.", "r²SCAN single point, 5 runs: from 11 s (8 atoms, 480 k-points) to 16 s (16 atoms, 98 k-points, spin-polarised, light settings) on 16 vCPUs (AMD EPYC), summing to 72 s.", "r²SCAN relaxation, 2 runs (8 atoms): 16 s (200 k-points, 6 steps) and 23 s (480 k-points, 4 steps) on 16 vCPUs (AMD EPYC).", "r²SCAN single point with band energies (8 atoms, 240 k-points, bands at 282 k-points): 11 s on 16 vCPUs (AMD EPYC).", "r²SCAN single point with density of states (8 atoms, 100 k-points, 800-point k-mesh for the density of states): 10 s on 16 vCPUs (AMD EPYC).", "r²SCAN+SOC single point with density of states (8 atoms, 100 k-points, 800-point k-mesh for the density of states): 38 s on 16 vCPUs (AMD EPYC).", "Together these used 57 vCPU-minutes."]}}